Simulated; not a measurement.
{"formula": "Sr2NiIrO6", "space_group": "P2_1/c", "property": "vacancy", "of": {"defect": "Sr vacancy", "charge": 0}, "method": {"name": "r²SCAN+U (U = 2.4 eV on Ni) supercell, relaxed in a fixed cell", "program": "dft", "known_error": ""}, "notes": ["It is in an antiferromagnetic supercell of 120 atoms that repeats every 9.7 Å.", "In the compound the chemical potential of Sr is at most its element's, and wherever it is lower, the vacancy costs less by as much.", "Only the neutral defect was calculated, though in a crystal with a gap a charged one may cost less.", "The values leave out spin–orbit coupling.", "The remaining notes are on the crystal's structure and ground state.", "With spin–orbit coupling a gap in r²SCAN+U is usually too narrow, so it needn't be nearer the real one than the gap without.", "The magnetic orders were compared without spin–orbit coupling, which is strong on Ir, and can change which is lowest.", "r²SCAN+U can choose the wrong magnetic order, or give one to a crystal that really has none."], "caution": "Some of these results are doubtful; see the notes after them.", "values": {"formation_energy_with_its_atom_put_in_its_element_eV": 8.83, "element_as": "fcc Sr (space group Fm-3m, ferromagnetic in r²SCAN, unlike the real metal; the moments lower that metal by about 8 meV per Sr atom)", "change_of_net_moment_muB": null}, "structure": {"cell": {"a": 5.58, "b": 5.548, "c": 9.641, "beta": 125.27}, "sites": [["Sr", "4e", 0.2525, 0.019, 0.7497], ["Ni", "2a", 0, 0, 0], ["Ir", "2d", 0.5, 0, 0.5], ["O", "4e", 0.2084, 0.0036, 0.2575], ["O", "4e", 0.2591, 0.7177, 0.0263], ["O", "4e", 0.3098, 0.2307, 0.0257]], "relaxed_in": "r²SCAN+U (U = 2.4 eV on Ni)", "starting_structure": "a calculated one from the Alexandria database"}, "ground_state": {"method": "r²SCAN+U", "program": "dft", "energy_above_hull_meV_per_atom": 0, "magnetic_order": "antiferromagnetic"}, "notes_on_the_results": {"notes": ["A magnetic order or a slight distortion makes its Sr atoms unlike, and this is the cheapest that was calculated.", "Relaxing moves the nearest atoms: 9 O by 0.09 Å outwards on average.", "It has a net moment of 0.75 μB. This cell's electrons don't divide between the spins in whole numbers, as a lone defect's would, so its moment is unsure. The crystal's gap in r²SCAN+U is 0.87 eV, and the vacancy leaves 2.0 empty states about 0.1 eV above the valence band.", "If Sr's charge in the crystal is +2, as was assumed, its vacancy leaves two holes. A U can hold them on single atoms, so relaxations were started with them on chosen atoms, and with none chosen. In the lowest, no single atom with a U takes up much of them. Every start ended in that state. No start put a lone hole on a single anion. Other placements may be lower.", "A learned potential (PET-OMat) gave DFT its first guesses, and found no other low minimum by pushing the atoms around this vacancy. Two further starting structures for DFT, on one of the sites, had a new bond between two of the vacancy's anions. Those gave no clearly lower form. Also relaxed: another Sr from its first guess, 0.03 eV higher (its largest move is O's 0.11 Å); another Sr from a pushed guess, 0.12 eV higher (its largest move is O's 0.43 Å and its shortest new contact is O–Sr at 2.70 Å); Sr from a starting structure with bonded anions, 2.03 eV higher (its largest move is O's 1.19 Å and its shortest new contact is O–O at 1.48 Å).", "The remaining notes are on the crystal's structure and ground state.", "In its magnetic order, a distortion shifts atoms by up to 0.02 Å, which is averaged out in the structure that is given.", "The ground state's band edges weren't searched for again with spin–orbit coupling, so its gap with that may be too wide.", "The crystal has moments on Ir, which has no U, and in our tests on such compounds the gap in r²SCAN+U was typically a third of HSE06's."]}, "run_times": {"this_property": ["The learned potential PET-OMat, relaxations of a supercell with a vacancy (119 atoms, 2 defect positions): 3.1 min on 16 vCPUs (AMD EPYC).", "r²SCAN+U relaxation in a fixed cell, 16 runs (8 k-points, spin-polarised): from 3.1 min (119 atoms, 5 steps) to 11 min (119 atoms, 13 steps) on 16 vCPUs, summing to 90 min.", "r²SCAN+U single point, 5 runs (spin-polarised): from 18 s (40 atoms, 24 k-points) to 9.2 min (119 atoms, 36 k-points) on 16 vCPUs, summing to 29 min.", "Together these used 32 vCPU-hours.", "Its runs, timed or not, include those on the perfect crystal, but not any shared ones behind its element's energy."]}}